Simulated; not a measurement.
{"formula": "Y2Pd2In3", "space_group": "C2/m", "property": "plasma frequency and Fermi velocity", "method": {"name": "r²SCAN", "program": "The DFT code and BoltzTraP2 26.3.1", "known_error": "In our tests on 28 metals, its plasma frequencies missed the measured ones by 13% in the median and were mostly too high, most of all in the magnets Fe and FeSn, at 1.7 and 2.6 times the measured."}, "notes": ["BoltzTraP2 interpolated the bands from 1016 irreducible k-points. The sums over the Fermi surface are at 300 K, without spin–orbit coupling. The plasma frequency is Drude's, unscreened. All electrons are taken to have one mean free path λ, which isn't calculated. Correlations that make electrons heavier are left out."], "structure": {"cell": {"a": 10.291, "b": 4.442, "c": 7.362, "beta": 112.85}, "sites": [["Y", "4i", 0.3529, 0, 0.2083], ["Pd", "4i", 0.3565, 0, 0.7914], ["In", "2a", 0, 0, 0], ["In", "4i", 0.1251, 0, 0.4454]], "relaxed_in": "r²SCAN", "starting_structure": "a calculated one from the Alexandria database"}, "values": {"plasma_frequency_eV": 3.95, "rms_fermi_velocity_1e5_m_per_s": 4.81, "resistivity_times_mean_free_path_1e-16_ohm_m2": 16.5, "lowest_plasma_frequency_eV": 3.66, "highest_plasma_frequency_eV": 4.2, "resistivity_times_mean_free_path_along_best_axis_1e-16_ohm_m2": 14.9, "resistivity_times_mean_free_path_along_worst_axis_1e-16_ohm_m2": 18.8}, "ground_state": {"method": "r²SCAN", "program": "dft", "energy_above_hull_meV_per_atom": 69, "magnetic_order": "none"}, "notes_on_the_results": {"notes": ["The plasma frequency is 4.20 eV at 3° from [10−1], 3.98 along b and 3.66 at 23° from [101], with a root mean square of 3.95. On their own k-mesh, these sums have 0.57 states per eV and atom at the Fermi level.", "The resistivity times λ is 14.9 × 10⁻¹⁶ Ω m² at 3° from [10−1], 16.2 along b and 18.8 at 17° from [101], with a harmonic mean of 16.5."]}, "run_times": {"this_property": ["r²SCAN single point with band energies, 5 runs (7 atoms, 288 k-points): from 8 s (bands at 137 k-points) to 17 s (bands at 1,016 k-points) on 16 vCPUs, summing to 58 s.", "BoltzTraP2, band interpolation and Boltzmann transport, 3 runs (7 atoms, 5 bands): from 5 s (137 irreducible k-points) to 7 s (1,016 irreducible k-points) on 4 vCPUs (Intel Xeon), summing to 17 s.", "Together these used 17 vCPU-minutes."]}}